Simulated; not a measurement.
{"step": "the O vacancy + H₂ → 2 H on its cations", "site": "a vacancy of O", "place": "1.1 Å into the amorphous InGa₃Zn₂O₈ from interface 1, amorphous InGa₃Zn₂O₈ under amorphous Al₂O₃", "stack": "amorphous Al₂O₃ on amorphous InGa₃Zn₂O₈", "series": ["the reactions of one O vacancy (at O117, a vacancy of O) in a stack of amorphous Al₂O₃ on amorphous InGa₃Zn₂O₈, by the reagent", "the step the O vacancy + H₂ → 2 H on its cations, at the O vacancy of amorphous InGa₃Zn₂O₈ in a stack of amorphous Al₂O₃ on amorphous InGa₃Zn₂O₈, by its depth at interface 1, amorphous InGa₃Zn₂O₈ under amorphous Al₂O₃", "the O vacancy + H₂ → 2 H on its cations, at the vacancy that O117 leaves in a stack of amorphous Al₂O₃ on amorphous InGa₃Zn₂O₈, and in stacks made from the same glass, by the channel's share of In among In and Ga"], "model": "The clean cell has 270 atoms and is 11.0 × 11.0 Å in the plane. It repeats 14 Å of amorphous InGa₃Zn₂O₈ and 11 Å of amorphous Al₂O₃, with no vacuum. The periodic stack has 14 Å of amorphous InGa₃Zn₂O₈ and 11 Å of amorphous Al₂O₃, with two abrupt interfaces and no hydrogen. Both glasses were melted and quenched together, with walls to keep their cations from mixing, on the learned potential NEP89, and then annealed on the learned potential PET-MAD, while a restraint kept the layers from polarising along the normal. This one was chosen from 8 that r²SCAN relaxed, by their energies, gaps, built-in fields and odd coordinations. It was quenched as InGaZnO₄, and Ga then replaced half of the In, evenly in depth and on the sites with fewer neighbours. r²SCAN aged it by keeping whichever of 1022 local disturbances lowered it, and relaxed its atoms and its period at a fixed area. The glass rearranged on that replacement, with atoms moving by up to 2.2 Å, so a site may have other neighbours than in the InGaZnO₄ stack. It is one model of many possible local structures.", "method": "Plane-wave PAW DFT in our DFT code, with waves that fade out about a cutoff of 510 eV and end at 561, the one k-point (¼, ¼, ¼) and 0.01 eV of Gaussian smearing. A model of springs sketched routes for this step, with its possible partners and the sides from which they meet. A learned potential followed those, and proposed 2 routes. The meta-GGA r²SCAN took a single point at each one's top, and relaxed the ends of each, with all atoms free in a fixed lattice. It ran a climbing-image nudged elastic band of five inner images on 2 of them, and the one with about the lowest top is given, with a preference for the named bonds and for low ends. The screened hybrid HSE06 then relaxed that route's ends and band again. The values in the double range-separated hybrid HISS are single points on HSE06's structures. The values in r²SCAN+rVV10 and the GGA RPBE are single points on r²SCAN's structures. The periodic images of each stage's fitted dipole are removed by this study's own model of layered dielectrics. Every functional's start, top and end were solved with a search for lower electronic states. This is one step at one site of one model, and another mechanism can be lower. The energies have no vibrations, tunnelling or temperature.", "known_errors": "Against 10 measured activation energies of H₂'s reaction with dangling bonds and of the H's loss, with zero-point terms, HSE06 was 0.35 eV off on average (16% of their size). That missed our marks, but beat predicting no change between like cases. The others' mean misses were: HISS 0.36 eV (17%), r²SCAN 0.39 eV (18%). At the Si and Ge of a channel, its barriers counted from H₂ in the gas were on average 0.33 eV too low (21%), and its energies to free an H atom 0.48 eV too high (18%). Some of the measured barriers count from H₂ dissolved in the oxide, which could move that first error by 0.1 eV (6%) either way. Those are all in Si, SiGe, SiC or SiO₂, and no other material's, passivant's or step's energy was checked. In 162 cases drawn at random, a wider search from another seed found a top over 0.1 eV lower in r²SCAN for 11, by up to 1.05 eV (65% of its barrier). In 124 cases, VASP's r²SCAN barrier on the same structures differed by 0.01 eV on average (0.9%). A site alone was relaxed once from the clean stack's structure, with no search for lower forms. ", "notes": ["The two paths differ in whether Ga29–O104, Al150–O236 and Ga3–O103 change, so some of the functionals' spread may come from that."], "conventions": "The reaction energy is the end's less the start's. Each is this route's own local minimum, with the reactants or the products side by side, and their lowest form can lie well under it. Atoms keep their numbers in the clean stack, but for added ones and the site's own H, which follow those, and z runs across the layers. Each near atom is given in one periodic image, so a bond may cross the cell's edge. An IAO charge is an atom's charge in our DFT code's intrinsic atomic orbitals.", "bonds_in_HSE06": {"broken": ["Ga8–Zn53", "Ga10–O74", "Ga25–O106", "Ga29–O104", "Zn47–O253", "Zn60–O81", "O82–Al149", "Al150–O236", "H271–H272"], "formed": ["Ga8–H272", "Ga25–H271", "In31–O106", "Zn44–O253", "Zn53–O253", "O106–Al179", "Al188–O229"]}, "barrier_eV": {"HSE06": 0.69, "HISS": 0.79, "r²SCAN": 0.57, "r²SCAN+rVV10": 0.57, "RPBE": 0.56}, "reverse_barrier_eV": {"HSE06": 1.66, "HISS": 2.04, "r²SCAN": 1.44, "r²SCAN+rVV10": 1.4, "RPBE": 0.99}, "reaction_energy_eV": {"HSE06": -0.98, "HISS": -1.26, "r²SCAN": -0.86, "r²SCAN+rVV10": -0.83, "RPBE": -0.43}, "eV over the neutral site alone and H₂ in the gas": {"start": {"HSE06": 0.48, "HISS": 0.37, "r²SCAN": 0.4, "r²SCAN+rVV10": 0.3, "RPBE": 0.83}, "top": {"HSE06": 1.16, "HISS": 1.15, "r²SCAN": 0.97, "r²SCAN+rVV10": 0.87, "RPBE": 1.39}, "end": {"HSE06": -0.5, "HISS": -0.89, "r²SCAN": -0.47, "r²SCAN+rVV10": -0.53, "RPBE": 0.4}}, "agreement_of_the_functionals": {"spread_of_the_barrier": "0.23 eV, or 33% of HSE06's barrier", "all_give_the_reaction_energy_one_sign": true}, "paths": {"HSE06": {"distance_along_it_angstrom": [0.0, 1.61, 3.44, 5.24, 5.7, 6.55, 8.45], "uncorrected_energy_eV": [0.0, 0.68, -0.73, -0.87, -0.76, -0.68, -0.97], "lengths_angstrom": {"Ga8–Zn53": [2.39, 2.53, 2.85, 2.8, 2.85, 2.89, 2.81], "Ga8–H272": [2.38, 1.79, 1.6, 1.58, 1.59, 1.59, 1.56], "Ga10–O74": [2.25, 2.47, 2.69, 2.71, 2.69, 2.68, 2.8], "Ga25–O106": [1.9, 2.07, 2.9, 2.87, 2.87, 2.9, 2.93], "Ga25–H271": [2.55, 1.89, 1.54, 1.53, 1.54, 1.54, 1.52], "Ga29–O104": [2.2, 2.46, 2.49, 2.53, 2.53, 2.52, 2.54], "In31–O106": [2.66, 2.33, 2.14, 2.14, 2.14, 2.14, 2.13], "In31–H271": [2.67, 2.79, 2.98, 3.02, 3.02, 3.01, 3.0], "Zn44–O253": [2.83, 3.08, 3.16, 2.17, 2.23, 2.77, 2.23], "Zn47–O253": [2.05, 2.12, 2.14, 3.31, 2.93, 2.25, 3.63], "Zn53–O253": [3.28, 3.24, 3.4, 2.51, 2.88, 3.35, 2.16], "Zn60–O81": [2.13, 2.19, 2.31, 2.37, 2.35, 2.31, 2.45], "O82–Al149": [2.06, 2.1, 2.69, 2.67, 2.69, 2.72, 2.59], "O106–Al179": [2.37, 2.08, 1.89, 1.9, 1.9, 1.9, 1.9], "Al150–O236": [2.21, 2.42, 2.52, 2.57, 2.57, 2.57, 2.55], "Al188–O229": [2.5, 2.53, 2.25, 2.24, 2.25, 2.25, 2.19], "H271–H272": [0.75, 1.04, 2.7, 2.34, 2.42, 2.59, 2.22]}}, "r²SCAN": {"distance_along_it_angstrom": [0.0, 0.77, 1.81, 3.08, 4.18, 5.6, 6.78], "uncorrected_energy_eV": [0.0, 0.05, 0.57, -0.56, -0.62, -0.68, -0.86], "lengths_angstrom": {"Ga3–O103": [2.81, 2.78, 2.78, 2.78, 2.8, 2.65, 2.26], "Ga8–Zn53": [2.36, 2.35, 2.51, 2.75, 2.86, 2.84, 2.81], "Ga8–H272": [2.36, 2.29, 1.77, 1.6, 1.59, 1.58, 1.56], "Ga10–O74": [2.22, 2.23, 2.37, 2.48, 2.59, 2.61, 2.74], "Ga25–O106": [1.91, 1.93, 2.1, 2.55, 2.92, 2.85, 2.92], "Ga25–H271": [2.55, 2.39, 1.85, 1.56, 1.53, 1.54, 1.52], "In31–O106": [2.64, 2.51, 2.34, 2.2, 2.15, 2.16, 2.15], "In31–H271": [2.67, 2.67, 2.8, 2.71, 2.99, 3.02, 2.99], "Zn44–O253": [2.86, 3.12, 3.08, 3.17, 3.07, 2.15, 2.19], "Zn47–O253": [2.04, 2.01, 2.12, 2.15, 2.14, 2.98, 3.64], "Zn53–O253": [3.27, 3.29, 3.23, 3.31, 3.44, 2.85, 2.17], "Zn60–O81": [2.08, 2.1, 2.13, 2.19, 2.24, 2.29, 2.4], "O82–Al149": [2.08, 2.07, 2.1, 2.14, 2.7, 2.67, 2.54], "O106–Al179": [2.33, 2.3, 2.05, 1.91, 1.89, 1.9, 1.9], "Al188–O229": [2.51, 2.54, 2.51, 2.3, 2.26, 2.26, 2.2], "H271–H272": [0.75, 0.76, 1.05, 2.47, 2.7, 2.42, 2.24]}}}, "hydrogen's_vibrations_in_r²SCAN": {"moving_atoms_with_all_others_held": ["H271", "H272"], "harmonic_modes_per_cm": {"start": [414, 441, 477, 561, 656, 4157], "top": ["380i", 662, 697, 999, 1088, 1359], "end": [563, 698, 735, 821, 1922, 2098], "H₂ in the gas": [4437]}, "zero_point_energy_to_add_eV": {"barrier": {"H": -0.118, "D": -0.083}, "top_over_H₂_in_the_gas": {"H": 0.02, "D": 0.02}, "reverse_barrier": {"H": -0.126, "D": -0.089}, "reaction_energy": {"H": 0.008, "D": 0.006}}}, "rates": {"about": "Estimates as (kT/h) exp(−barrier/kT), with any zero-point term above, and with no entropy or tunnelling. They are for atoms that already lie as at that end, so the supply of a reactant isn't in them. A barrier under 0.15 eV has none, nor has a path with no top between its ends, or an end that is held or that lies over a dip. The isotope ratio is from the harmonic partition functions of the modes above. An error of 0.1 eV is a factor of 18 at 125 °C, and of 6 at 400 °C.", "forward at 125 °C": {"log10_per_second": {"HSE06": 5.7, "HISS": 4.4, "r²SCAN": 7.2, "r²SCAN+rVV10": 7.2, "RPBE": 7.3}, "spread_in_decades": 2.9, "rate_over_that_with_D_for_every_moving_H": 4.1}, "forward at 400 °C": {"log10_per_second": {"HSE06": 8.9, "HISS": 8.1, "r²SCAN": 9.8, "r²SCAN+rVV10": 9.8, "RPBE": 9.8}, "spread_in_decades": 1.7, "rate_over_that_with_D_for_every_moving_H": 2.7}, "reverse at 125 °C": {"log10_per_second": {"HSE06": -6.5, "HISS": -11.3, "r²SCAN": -3.7, "r²SCAN+rVV10": -3.2, "RPBE": 2.0}, "spread_in_decades": 13.3, "rate_over_that_with_D_for_every_moving_H": 3.2}, "reverse at 400 °C": {"log10_per_second": {"HSE06": 1.7, "HISS": -1.2, "r²SCAN": 3.3, "r²SCAN+rVV10": 3.6, "RPBE": 6.7}, "spread_in_decades": 7.9, "rate_over_that_with_D_for_every_moving_H": 2.1}}, "electrons_in_HSE06": {"gap of amorphous InGa₃Zn₂O₈, eV": 2.86, "start": {"iao_charges": {"H271": 0.01, "H272": 0.02, "Ga8": 0.35, "Ga25": 1.16, "In31": 1.23}, "localised orbitals over the valence edge of amorphous InGa₃Zn₂O₈": [{"eV": 1.93, "spin": "both", "filling": 1.0, "largest_shares": {"Ga8": 0.24, "Zn53": 0.22, "O83": 0.08, "O253": 0.08}}]}, "top": {"iao_charges": {"H271": -0.13, "H272": 0.01, "Ga8": 0.54, "Ga25": 1.02, "In31": 1.24}, "localised orbitals over the valence edge of amorphous InGa₃Zn₂O₈": [{"eV": 1.88, "spin": "both", "filling": 1.0, "largest_shares": {"H271": 0.17, "Ga8": 0.14, "H272": 0.13, "Zn53": 0.11}}]}, "end": {"iao_charges": {"H271": -0.13, "H272": -0.19, "Ga8": 0.82, "Ga25": 0.95, "In31": 1.24}, "localised orbitals over the valence edge of amorphous InGa₃Zn₂O₈": [{"eV": 0.26, "spin": "both", "filling": 1.0, "largest_shares": {"H271": 0.17, "O106": 0.15, "H272": 0.11, "Ga25": 0.04}}]}}, "ends_in_HSE06": {"start": [{"atom": "H271", "bonds_angstrom": {"H272": 0.753}}, {"atom": "H272", "bonds_angstrom": {"H271": 0.753}}, {"atom": "Ga8", "bonds_angstrom": {"O204": 1.849, "O253": 1.902, "O83": 1.92, "Zn53": 2.387}, "bond_angles_degrees": [90.4, 99.1, 100.1, 101.7, 101.9, 154.5]}, {"atom": "Ga25", "bonds_angstrom": {"O122": 1.885, "O106": 1.897, "O229": 1.897, "O225": 1.91}, "bond_angles_degrees": [90.6, 100.5, 103.5, 115.9, 116.3, 121.5]}, {"atom": "In31", "bonds_angstrom": {"O130": 2.032, "O112": 2.047, "O70": 2.112, "O206": 2.202}, "bond_angles_degrees": [83.1, 85.4, 89.1, 115.5, 129.2, 139.9]}], "end": [{"atom": "H271", "bonds_angstrom": {"Ga25": 1.521}}, {"atom": "H272", "bonds_angstrom": {"Ga8": 1.561}}, {"atom": "Ga8", "bonds_angstrom": {"H272": 1.561, "O204": 1.821, "O83": 1.867, "O253": 1.909}, "bond_angles_degrees": [92.1, 101.6, 101.9, 103.8, 108.9, 138.6]}, {"atom": "Ga25", "bonds_angstrom": {"H271": 1.521, "O122": 1.881, "O225": 1.927, "O229": 1.947}, "bond_angles_degrees": [90.0, 97.5, 101.3, 106.1, 128.8, 137.3]}, {"atom": "In31", "bonds_angstrom": {"O130": 2.096, "O112": 2.098, "O106": 2.13, "O70": 2.167, "O206": 2.231}}]}, "near_atoms_in_HSE06_angstrom": {"start": {"H272": [-0.62, -0.07, -0.14], "H271": [-1.36, -0.09, 0.01], "Ga8": [1.63, 0.59, 0.23], "O204": [0.82, 1.54, 1.59], "Zn53": [1.67, -0.61, -1.83], "O130": [-0.41, 2.76, -0.37], "O218": [0.01, 0.07, -2.93], "O83": [2.31, -0.94, 1.16], "Ga25": [-1.88, 0.11, 2.5], "O102": [-1.39, -2.27, -1.36], "Ga7": [-1.25, -2.69, 0.48], "In31": [-2.23, 2.19, -1.07], "O225": [-1.39, -1.68, 2.05], "Ga39": [-1.57, -0.9, -2.77], "O70": [-2.82, 0.36, -1.94], "Al149": [-0.1, 3.08, 1.41], "O106": [-2.93, 1.03, 1.21], "O253": [3.21, 1.63, 0.0], "O74": [3.07, -2.13, -1.33], "O229": [-0.7, 1.04, 3.66], "O206": [-1.37, 2.56, -3.07], "O134": [-1.71, 3.14, 2.25], "Zn44": [3.94, -1.1, 0.13], "O81": [1.77, -2.05, -3.54], "Zn60": [1.38, -0.22, -4.55], "O122": [-3.15, -0.53, 3.73], "O112": [-3.05, 3.83, -0.16], "O82": [0.66, 3.36, 3.3], "Al179": [-3.35, 3.35, 1.5], "Al171": [-1.37, 2.73, 4.03], "Zn47": [4.01, 3.06, 1.23], "Ga10": [3.66, -1.95, -3.49], "O75": [-3.77, 3.2, -2.87], "Al183": [-3.2, 0.41, 5.25], "Al188": [-0.18, 0.97, 6.11], "O104": [-5.47, -1.92, -2.93], "Ga29": [-4.9, -0.99, -4.83], "Al150": [-4.75, -1.86, 7.15], "O236": [-4.86, -3.1, 8.98]}, "top, those over 0.1 Å from the start": {"H272": [0.0, 0.0, 0.0], "H271": [-0.81, 0.1, 0.65], "Ga8": [1.65, 0.6, 0.37], "O204": [0.95, 1.67, 1.66], "Zn53": [1.67, -0.73, -1.78], "O218": [0.09, 0.06, -2.81], "O83": [2.38, -0.9, 1.22], "Ga25": [-1.76, 0.13, 2.28], "In31": [-2.14, 2.0, -0.88], "O225": [-1.45, -1.79, 2.08], "O70": [-2.81, 0.27, -1.88], "O106": [-3.06, 1.25, 1.13], "O253": [3.14, 1.6, -0.09], "O74": [2.98, -2.08, -1.16], "O206": [-1.41, 2.49, -2.95], "Zn44": [4.1, -1.29, 0.34], "O122": [-3.18, -0.46, 3.52], "O112": [-3.05, 3.74, -0.21], "O82": [0.66, 3.4, 3.39], "Zn47": [3.88, 3.09, 1.23], "O75": [-3.85, 3.22, -3.05], "Al183": [-3.18, 0.37, 5.1], "O104": [-5.58, -2.01, -2.82], "Ga29": [-4.93, -0.96, -4.95], "O236": [-4.87, -3.16, 9.07]}, "end, those over 0.1 Å from the start": {"H272": [-0.04, -0.25, -0.47], "H271": [-1.21, 0.55, 1.25], "Ga8": [0.97, 0.56, 0.41], "O204": [0.93, 1.83, 1.71], "Zn53": [1.71, -0.72, -1.98], "O130": [-0.43, 2.6, -0.41], "O83": [1.93, -0.81, 1.23], "Ga25": [-1.56, -0.02, 2.62], "Ga7": [-1.37, -2.75, 0.54], "In31": [-2.38, 2.13, -1.02], "O225": [-1.38, -1.88, 2.17], "O70": [-2.9, 0.23, -1.93], "Al149": [-0.26, 3.06, 1.3], "O106": [-3.28, 1.53, 0.81], "O253": [2.4, 0.95, -0.79], "O74": [2.76, -2.02, -1.04], "O229": [-0.54, 1.03, 3.9], "O206": [-1.48, 2.49, -3.03], "Zn44": [3.57, -0.71, 0.15], "O81": [1.86, -2.28, -3.46], "O122": [-3.11, -0.4, 3.6], "O112": [-2.96, 3.96, -0.17], "O82": [0.65, 3.43, 3.7], "Al171": [-1.29, 2.78, 4.1], "Zn47": [3.89, 3.41, 1.42], "Ga10": [3.68, -2.02, -3.69], "O75": [-3.88, 3.11, -2.86], "O104": [-5.66, -2.07, -2.79], "Ga29": [-4.88, -1.01, -4.97], "Al150": [-4.73, -1.77, 7.07], "O236": [-4.86, -3.18, 9.2]}}, "other_routes_in_r²SCAN": ["Its top lies 0.28 eV over the given one's."], "run_times": ["r²SCAN relaxation in our DFT code (270 atoms): 85 s on 16 vCPUs (AMD EPYC).", "r²SCAN single point with a search for lower states in our DFT code, 5 runs (269 to 271 atoms): 137 to 258 s each on 16 vCPUs (AMD EPYC).", "sketches of the reaction's routes from a model of springs: 6 s on 2 vCPUs (AMD EPYC).", "searches for saddles and their ends with a learned potential, and not DFT (271 atoms): 59 s on one shared H100.", "r²SCAN single point in our DFT code, 2 runs (271 atoms): 58 to 60 s each on 16 vCPUs (AMD EPYC).", "r²SCAN relaxation of a reaction's end in our DFT code, 5 runs (269 to 271 atoms): 137 to 203 s each on 16 vCPUs (AMD EPYC).", "r²SCAN elastic band in our DFT code, 2 runs (271 atoms): 1,346 to 1,726 s each on 16 vCPUs (AMD EPYC).", "HSE06 relaxation in our DFT code (270 atoms): 25 s on one H200.", "HSE06 single point with a search for lower states in our DFT code (270 atoms): 588 s on 32 vCPUs (AMD EPYC).", "HSE06 relaxation of a reaction's end in our DFT code, 2 runs (271 atoms): 17 to 26 s each on one H200.", "HSE06 elastic band in our DFT code (271 atoms): 149 s on one H200.", "HSE06 single point with a search for lower states in our DFT code, 4 runs (269 to 271 atoms): 37 to 41 s each on one H200.", "HSE06 relaxation of a reaction's end in our DFT code (269 atoms): 24 s on one H100.", "HISS single point with a search for lower states in our DFT code, 2 runs (271 atoms): 55 to 58 s each on one H100.", "HISS single point with a search for lower states in our DFT code (270 atoms): 559 s on 32 vCPUs (AMD EPYC).", "HISS single point with a search for lower states in our DFT code, 2 runs (269 to 271 atoms): 49 to 52 s each on one H200.", "RPBE single point with a search for lower states in our DFT code, 5 runs (269 to 271 atoms): 113 to 144 s each on 16 vCPUs (AMD EPYC).", "r²SCAN+rVV10 single point with a search for lower states in our DFT code, 5 runs (269 to 271 atoms): 128 to 219 s each on 16 vCPUs (AMD EPYC).", "r²SCAN displacements of hydrogen in our DFT code, 3 runs (271 atoms): 267 to 474 s each on 16 vCPUs (AMD EPYC)."]}